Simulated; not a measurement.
{"formula": "K6SrI8", "space_group": "Fm-3m", "property": "Bader charges", "method": {"name": "r²SCAN+rVV10, with Bader's analysis of the density", "program": "our DFT code", "known_error": "In our tests on over 100 crystals, our DFT code's and VASP's mean charges of an element differed by 0.01 e in the median, and by about 0.3 e at most, in perchlorates, where our DFT code's match a calculation with all the electrons."}, "notes": ["A Bader charge is not an oxidation state: in a salt it's usually smaller, and in an alloy it also counts how the atoms share the space.", "Our own script averages the atoms' charges, and gives any maximum of the density on a bond between two like atoms of a non-metal or metalloid to those atoms.", "The values leave out spin–orbit coupling.", "The remaining notes are on the crystal's structure and ground state.", "The gap of a halide in r²SCAN+rVV10 is typically 25 to 35% too narrow, by our tests.", "With spin–orbit coupling a gap in r²SCAN+rVV10 is usually too narrow, so it needn't be nearer the real one than the gap without."], "structure": {"cell": {"a": 13.969}, "sites": [["K", "24d", 0, 0.25, 0.25], ["Sr", "4a", 0, 0, 0], ["I", "8c", 0.25, 0.25, 0.25], ["I", "24e", 0.2358, 0, 0]], "relaxed_in": "r²SCAN+rVV10", "starting_structure": "a calculated one from the Alexandria database"}, "values": {"mean_charges_e": {"K": 0.83, "Sr": 1.54, "I": -0.81}, "mean_basin_volumes_Å3": {"K": 22.9, "Sr": 20.6, "I": 61.1}}, "ground_state": {"method": "r²SCAN+rVV10", "program": "our DFT code", "energy_above_hull_meV_per_atom": 9, "magnetic_order": "none"}, "notes_on_the_results": {"notes": ["The basins leave out 5% of the cell, where the density is under 0.001 electrons per bohr³."]}, "run_times": {"this_property": ["Our DFT code, r²SCAN+rVV10 single point with Bader charges (15 atoms, 4×4×4 k-mesh): 33 s on 4 vCPUs (Intel Xeon)."]}}